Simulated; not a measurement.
{"formula": "ScMgPd2Ga2", "space_group": "P-3m1", "property": "surface energy and work function", "of": {"face": "(1 0 -1 1)", "terminations": ["Pd, with Ga at 1.05 Å beneath it as cut", "Mg, with Pd at 0.31 Å beneath it as cut"]}, "method": {"name": "r²SCAN on a slab", "program": "dft", "known_error": "In our r²SCAN tests, work functions were 0.2 eV too low on average and up to 0.7 (37 faces of 16 crystals), and five elements' mean surface energies within 21% of measurement; compounds' are untested."}, "notes": ["The surface stress is rough: in our test on one face of a metal, it went from 0.8 to 1.9 N/m with the mesh and the thickness.", "The cut breaks 12.8 Pd–Ga (2.53 to 3.13 Å), 12.8 Sc–Pd (2.98 Å), 9.6 Mg–Ga (2.93 Å), 9.6 Mg–Pd (2.91 Å), 6.4 Sc–Ga (2.96 Å) and 3.2 Sc–Mg (3.03 Å) bonds per nm², for the two new faces together.", "The slab's two sides differ, so its energy and stress are their means, and any pair of numbers is in the order of the terminations.", "The slab is bare and stoichiometric. A learned potential (PET-OMat) chose its cut and starting positions, from which r²SCAN relaxed it, with its middle held. A reconstruction may have been missed, and no other thickness was tried."], "values": {"mean_surface_energy_J_per_m2": 1.37, "work_function_eV": [4.18, 3.88], "mean_tensile_surface_stress_averaged_over_directions_N_per_m": 0.7, "outer_atoms_move_out_from_slab_middle_A": [{"Pd": -0.58}, {"Mg": -0.09}]}, "structure": {"cell": {"a": 4.376, "c": 6.055}, "sites": [["Sc", "1a", 0, 0, 0], ["Mg", "1b", 0, 0, 0.5], ["Pd", "2d", "1/3", "2/3", 0.2623], ["Ga", "2d", "1/3", "2/3", 0.7453]], "relaxed_in": "r²SCAN", "starting_structure": "a calculated one from the Alexandria database", "slab": {"atoms": 30, "thickness_A": 16.1, "surface_cell": {"a": 4.38, "b": 7.47, "gamma": 73.0}}}, "ground_state": {"method": "r²SCAN", "program": "dft", "energy_above_hull_meV_per_atom": 48, "magnetic_order": "none"}, "notes_on_the_results": {"notes": ["Another cut of this face gives 1.36 J/m²."]}, "run_times": {"this_property": ["The learned potential PET-OMat, first guess at the structure, which DFT may not use (6 atoms): 11 s on 4 vCPUs (AMD EPYC).", "The learned potential PET-OMat, screening and relaxations of candidate slabs, 3 runs (at most 112 atoms): from 53 s (1 face) to 3.5 min (13 faces) on 16 vCPUs, summing to 5.7 min.", "r²SCAN relaxation in a fixed cell, 7 runs (cell with vacuum): from 35 s (18 atoms, 81 k-points, 5 steps) to 2.6 min (60 atoms, 27 k-points, 5 steps) on 16 vCPUs (Intel Xeon), summing to 11 min.", "r²SCAN single point, 10 runs: from 20 s (18 atoms, 169 k-points, cell with vacuum) to 4.0 min (48 atoms, 63 k-points, cell with vacuum) on 16 vCPUs, summing to 13 min.", "r²SCAN single point, 3 runs (6 atoms): from 26 s (1,859 k-points) to 2.0 min (2,184 k-points) on 4 vCPUs (Intel Xeon), summing to 4.4 min.", "Together these used 8.2 vCPU-hours.", "These runs were for 7 cuts of its faces together."]}}